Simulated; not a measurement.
{"title": "AsH₃(g) + CH₃* → AsH₂* + CH₄(g), at a surface Ga atom on GaSb(110)", "sort": "exchange with a surface group", "process": "epitaxy on GaSb from the vapour, or its doping, pretreatment or contamination", "equation": "AsH₃(g) + CH₃* → AsH₂* + CH₄(g)", "surface": "GaSb(110): unreconstructed, and the face of cleavage rather than the usual one of growth. It is clean but for the reacting site. The site is two bonded surface atoms (Ga and Sb), of which the first bears CH₃ and the second H. The step takes place at the first of those two atoms. In the equation, * marks a group on the surface.", "molecules": ["arsine"], "series": [{"series": "exchange with a surface group, as the crystal changes (reaction: AsH₃(g) + CH₃* → AsH₂* + CH₄(g); face: (110); cover of the other sites: none; other atom's group: H)", "what_changes": "the crystal", "here": "GaSb, at a surface Ga atom"}, {"series": "exchange with a surface group, as the reaction changes (crystal: GaSb; face: (110); cover of the other sites: none; other atom's group: H; at a surface Ga atom)", "what_changes": "the reaction", "here": "AsH₃(g) + CH₃* → AsH₂* + CH₄(g)"}], "method": {"slab": "The slab has 5 atomic layers, and was built at the bulk's r²SCAN+rVV10 lattice constants. Its lowest layer is held, as is the underside's ending of H. The top's reconstruction and cover were chosen, and weren't tested against others. For this record DFT relaxed all but the 24 held atoms of the slab's 77 (Ga₃₀Sb₃₀CH₁₆), in a periodic cell of 12.95 by 12.21 Å at 90° (1.58 nm²) that is 25 Å high.", "dft": "Plane-wave PAW DFT in our DFT code, with a cutoff of 510 eV (around which the plane waves fade out), a 2×2 mesh of k-points shifted from Γ by 0.5 and 0.5 of a step, Gaussian smearing of 0.02 eV and a dipole correction. Each gas is one molecule in a box, at the same cutoff. Structures were converged on r²SCAN+rVV10's own forces, to 0.03 eV/Å unless a doubt says otherwise, by our optimiser, in which a learned potential only chooses the next point. Each energy is then a single point with a search for lower electronic states, magnetic ones included. The values in HSE06-D3(BJ), rev-vdW-DF2, RPBE and ωB97M-V are such single points on r²SCAN+rVV10's structures, and not those methods' own minima or saddles. RPBE has no dispersion term, so can put a state that dispersion binds, as it does a large adsorbed molecule, far too high.", "search": "Paths were searched with the potential PET-MAD (PET-MAD-S 1.6, learned from r²SCAN without spin), with D3(BJ) added. From 2 choices of reacting atoms it relaxed 112 poses with the bonds half made, tried to climb from 16 of them to saddles, and drove the bonds from 10 other starts, and found 12 paths, repeats included. A first search, which drew the gas to the group's own site, gave a higher path. This one drew it to the bare atoms beside that site. 2 of the lowest paths were then tried in DFT. The record gives one that runs downhill from the gas if there is one, and otherwise the lowest, preferring those without side reactions. Each saddle has a negative curvature in DFT, and was followed down on both sides. A lower path, or another reaction altogether, may exist. Any barrier between the gas and the path's start wasn't searched for in DFT.", "zero_point_terms": "They are harmonic, from the vibrations of 16 atoms at and around the reacting bonds, with all the others held. Each is for r²SCAN+rVV10's own states, and needn't suit a method whose value is between others.", "warnings": "The optimiser's points go through the program's interface for dynamics, which can warn of a trajectory's energy whenever the search jumps to an unrelated structure. A real change of electronic state at a given structure shows against its single point, and is then listed as a doubt."}, "known_errors": ["This sort of step hasn't been checked against measurements. Where 17 of our saddles' energies from the gas were set against experiments, mostly for small molecules on silicon and metals, r²SCAN+rVV10 was off by 0.38 eV on average (70% of their mean size), and too low in 16. On the same structures the error was 0.30 eV (55%) in rev-vdW-DF2, 0.28 eV (51%) in RPBE.", "In 94 random steps of this kind, a second search with two to four times the tries found a path more than 0.1 eV lower, or one with no barrier, in 6, where barriers averaged 1.0 eV. Six slower ones hadn't ended, and neither search can find a mechanism that wasn't among its routes.", "On our structures, mostly of non-metals, VASP's single points repeated 133 of r²SCAN+rVV10's barriers to 0.008 eV on average (1% of their mean size), and 159 reaction energies to 0.012 eV (1%). A finer k-mesh moved such values by under 0.01 eV on average (under 1%), and by 0.17 eV at most.", "Energies are electronic ones, extrapolated to no smearing, with no zero-point, thermal or entropy terms and no spin–orbit coupling. They hold for this slab and coverage, and the slab's size wasn't varied for this case."], "reacting_bonds": {"site_and_mechanism": "the molecule's H atom bonds to the surface group's C atom, and the rest of the molecule stays on the surface", "bonds_to_form": ["H79–C74"], "bonds_to_break": ["As78–H79", "Ga8–C74"], "pairs_that_the_search_drew_together": ["As78–Ga7"]}, "outcome": "One saddle was found on the path.", "values": [{"quantity": "barrier", "definition": "The energy of the saddle less that of the path's start.", "eV": {"r²SCAN+rVV10": 1.08, "HSE06-D3(BJ)": 1.12, "rev-vdW-DF2": 1.05, "RPBE": 1.16, "ωB97M-V": 1.34}, "agreement": "The slab's 4 methods with dispersion span 0.29 eV, or 27% of r²SCAN+rVV10's value.", "zero_point_term_to_add_eV": {"r²SCAN+rVV10": -0.07}}, {"quantity": "saddle's energy from the gas", "definition": "The energy of the saddle less that of the reactants apart. It's negative where the saddle lies below the gas's level.", "eV": {"r²SCAN+rVV10": 0.39, "HSE06-D3(BJ)": 0.22, "rev-vdW-DF2": 0.54, "RPBE": 1.13, "ωB97M-V": 0.61}, "agreement": "The slab's 4 methods with dispersion agree on the sign, and span 0.39 eV, or 100% of r²SCAN+rVV10's value. RPBE, without dispersion, has the same sign as r²SCAN+rVV10.", "zero_point_term_to_add_eV": {"r²SCAN+rVV10": -0.02}}, {"quantity": "reverse barrier", "definition": "The energy of the saddle less that of the path's end.", "eV": {"r²SCAN+rVV10": 1.55, "HSE06-D3(BJ)": 1.55, "rev-vdW-DF2": 1.64, "RPBE": 1.87, "ωB97M-V": 1.77}, "agreement": "The slab's 4 methods with dispersion span 0.22 eV, or 14% of r²SCAN+rVV10's value.", "zero_point_term_to_add_eV": {"r²SCAN+rVV10": -0.12}}, {"quantity": "adsorption energy", "definition": "The energy of the path's start less that of the reactants apart. It's negative where the gas binds, before it reacts. Only places near the reacting sites were searched.", "eV": {"r²SCAN+rVV10": -0.68, "HSE06-D3(BJ)": -0.9, "rev-vdW-DF2": -0.51, "RPBE": -0.03, "ωB97M-V": -0.73}, "agreement": "The slab's 4 methods with dispersion agree on the sign, and span 0.39 eV, or 57% of r²SCAN+rVV10's value.", "zero_point_term_to_add_eV": {"r²SCAN+rVV10": 0.05}}, {"quantity": "reaction energy", "definition": "The energy of the products apart less that of the reactants apart. It's negative where the step releases energy. The surface after was relaxed from this path's end, and may not be in its lowest form.", "eV": {"r²SCAN+rVV10": -0.95, "HSE06-D3(BJ)": -1.07, "rev-vdW-DF2": -0.93, "RPBE": -0.87, "ωB97M-V": -0.9}, "agreement": "The slab's 4 methods with dispersion agree on the sign, and span 0.17 eV, or 18% of r²SCAN+rVV10's value. RPBE, without dispersion, has the same sign as r²SCAN+rVV10.", "zero_point_term_to_add_eV": {"r²SCAN+rVV10": 0.07}}, {"quantity": "reaction energy before anything leaves", "definition": "The energy of the path's end less that of the reactants apart.", "eV": {"r²SCAN+rVV10": -1.16, "HSE06-D3(BJ)": -1.33, "rev-vdW-DF2": -1.1, "RPBE": -0.73, "ωB97M-V": -1.16}, "agreement": "The slab's 4 methods with dispersion agree on the sign, and span 0.23 eV, or 20% of r²SCAN+rVV10's value. RPBE, without dispersion, has the same sign as r²SCAN+rVV10.", "zero_point_term_to_add_eV": {"r²SCAN+rVV10": 0.1}}, {"quantity": "desorption energy of what leaves", "definition": "The energy of the products apart less that of the path's end. It includes the surface's relaxation afterwards, and no barrier to it was searched for.", "eV": {"r²SCAN+rVV10": 0.21, "HSE06-D3(BJ)": 0.26, "rev-vdW-DF2": 0.17, "RPBE": -0.13, "ωB97M-V": 0.26}, "agreement": "The slab's 4 methods with dispersion agree on the sign, and span 0.09 eV, or 43% of r²SCAN+rVV10's value. RPBE, without dispersion, has the opposite sign to r²SCAN+rVV10.", "zero_point_term_to_add_eV": {"r²SCAN+rVV10": -0.03}}], "rate_constants": {"about": "log₁₀ of rates in s⁻¹ over one saddle at one site, by harmonic transition-state theory. Each takes its method's energies, and r²SCAN+rVV10's quantum vibrations of the atoms that the zero-point terms cover, with those under 50 cm⁻¹ raised to that. The spread is that of the methods with dispersion. It isn't the whole error, since tunnelling, other paths, anharmonic motion and the other atoms' entropy are left out. None is given where a barrier is too low for the theory, or from a molecule that the method binds by under 3kT. They haven't been checked against measurements, and aren't rates of growth or etching.", "tables": [{"of": "From the gas over the saddle. It's for a free site and an ideal gas at 1 Torr, and holds while adsorbed molecules mostly desorb again. None is given where they would mostly fill the site.", "rates": [{"celsius": 400, "log10_per_second": {"r²SCAN+rVV10": -1.5, "HSE06-D3(BJ)": -0.3, "rev-vdW-DF2": -2.7, "RPBE": -7.1, "ωB97M-V": -3.2}, "spread_in_decades": 2.9}, {"celsius": 550, "log10_per_second": {"r²SCAN+rVV10": -0.9, "HSE06-D3(BJ)": 0.1, "rev-vdW-DF2": -1.8, "RPBE": -5.4, "ωB97M-V": -2.2}, "spread_in_decades": 2.3}, {"celsius": 700, "log10_per_second": {"r²SCAN+rVV10": -0.5, "HSE06-D3(BJ)": 0.4, "rev-vdW-DF2": -1.2, "RPBE": -4.3, "ωB97M-V": -1.6}, "spread_in_decades": 2.0}]}, {"of": "From the path's start over the saddle. The molecule can desorb instead, so this doesn't rank gases by how readily they react.", "rates": [{"celsius": 400, "log10_per_second": {"r²SCAN+rVV10": 3.9, "HSE06-D3(BJ)": 3.6, "rev-vdW-DF2": 4.1, "RPBE": null, "ωB97M-V": 2.0}, "spread_in_decades": 2.1}, {"celsius": 550, "log10_per_second": {"r²SCAN+rVV10": 5.3, "HSE06-D3(BJ)": 5.1, "rev-vdW-DF2": 5.5, "RPBE": null, "ωB97M-V": 3.7}, "spread_in_decades": 1.8}, {"celsius": 700, "log10_per_second": {"r²SCAN+rVV10": 6.3, "HSE06-D3(BJ)": 6.1, "rev-vdW-DF2": 6.4, "RPBE": null, "ωB97M-V": 4.9}, "spread_in_decades": 1.5}]}, {"of": "Backwards from the path's end over the saddle. The molecule can desorb instead, so this doesn't rank gases by how readily they react.", "rates": [{"celsius": 400, "log10_per_second": {"r²SCAN+rVV10": -0.9, "HSE06-D3(BJ)": -0.9, "rev-vdW-DF2": null, "RPBE": null, "ωB97M-V": -2.5}}, {"celsius": 550, "log10_per_second": {"r²SCAN+rVV10": null, "HSE06-D3(BJ)": 1.0, "rev-vdW-DF2": null, "RPBE": null, "ωB97M-V": -0.3}}]}]}, "notes": ["A separate search over sites and conformers found no product of this equation alone that lies more than 0.05 eV below this path's."], "states": {"about": "All of these are r²SCAN+rVV10's, unless a key names another method. An atom's number is its place in the cell, and a bonded neighbour is any atom within about 1.3 times the sum of the covalent radii, which at a saddle can be a mere contact. Energies count from the surface before the step, with any arriving gas far away. An imaginary wavenumber is from DFT's curvature along a direction that the optimiser's model gave, so its size is a lower limit. Stiff vibrations are the harmonic ones above 1300 cm⁻¹, of the atoms around the reacting bonds alone. A slab's gap and edges are those of the whole thin slab at its k-points, surface states and underside included, so they aren't the material's own. Those points omit Γ, so they can overstate even the slab's gap, and serve only to compare states. Where a molecule has no bound empty level, its LUMO is a state of its box. The dipole is the whole cell's, and is positive where its positive end is on top.", "in_order": [{"state": "the surface before the step", "is": "a minimum", "lengths_Å": {"Ga8–C74": 1.97}, "stiff_vibrations_per_cm": [1443, 1445, 1922, 3020, 3110, 3116], "bonded_neighbours_Å": {"Ga7": "Sb6 2.59, Sb19 2.60, Sb4 2.64", "Ga8": "C74 1.97, Sb5 2.65, Sb20 2.67, Sb4 2.75", "C74": "H75 1.09, H77 1.09, H76 1.09, Ga8 1.97"}, "bader_charges_e": {"Ga7": 0.34, "Ga8": 0.69, "C74": -0.39}, "gap_eV": {"r²SCAN+rVV10": 1.37, "HSE06-D3(BJ)": 1.73}, "band_edges_from_the_vacuum_eV": {"r²SCAN+rVV10": {"highest_filled": -4.99, "lowest_empty": -3.62}, "HSE06-D3(BJ)": {"highest_filled": -5.14, "lowest_empty": -3.41}}, "dipole_e_Å": 0.08}, {"state": "the arriving gas", "is": "a molecule of AsH₃", "lengths_Å": {"As78–H79": 1.52}, "stiff_vibrations_per_cm": [2189, 2204, 2204], "bonded_neighbours_Å": {"As78": "H81 1.52, H80 1.52, H79 1.52", "H79": "As78 1.52"}, "bader_charges_e": {"As78": 0.75, "H79": -0.25}, "homo_lumo_gap_eV": {"r²SCAN+rVV10": 6.79, "HSE06-D3(BJ)": 6.85}}, {"state": "the path's start", "is": "a minimum", "energy_eV": -0.68, "lengths_Å": {"H79–C74": 3.11, "As78–H79": 1.5, "Ga8–C74": 1.98, "As78–Ga7": 2.61}, "bonded_neighbours_Å": {"Ga7": "As78 2.61, Sb19 2.62, Sb6 2.62, Sb4 2.66", "Ga8": "C74 1.98, Sb5 2.65, Sb20 2.67, Sb4 2.73", "C74": "H77 1.09, H75 1.09, H76 1.09, Ga8 1.98", "As78": "H79 1.50, H81 1.50, H80 1.51, Ga7 2.61", "H79": "As78 1.50"}, "bader_charges_e": {"Ga7": 0.39, "Ga8": 0.68, "C74": -0.39, "As78": 0.71, "H79": -0.19, "sum over the atoms from the gas": 0.12}, "gap_eV": {"r²SCAN+rVV10": 1.41, "HSE06-D3(BJ)": 1.77}, "dipole_e_Å": 0.42}, {"state": "the saddle", "is": "a saddle", "energy_eV": 0.39, "lengths_Å": {"H79–C74": 1.45, "As78–H79": 1.82, "Ga8–C74": 2.17, "As78–Ga7": 2.49}, "angles_deg": {"As78–H79–C74": 160, "Ga8–C74–H79": 78}, "imaginary_wavenumber_per_cm": 1183, "bonded_neighbours_Å": {"Ga7": "As78 2.49, Sb19 2.63, Sb6 2.63, Sb4 2.70", "Ga8": "C74 2.17, Sb20 2.64, Sb5 2.66, Sb4 2.68", "C74": "H76 1.09, H75 1.09, H77 1.11, Ga8 2.17", "As78": "H81 1.51, H80 1.51, H79 1.82, Ga7 2.49", "H79": "As78 1.82"}, "bader_charges_e": {"Ga7": 0.43, "Ga8": 0.59, "C74": -0.46, "As78": 0.3, "H79": 0.18}, "gap_eV": {"r²SCAN+rVV10": 1.43, "HSE06-D3(BJ)": 1.78}, "dipole_e_Å": 0.3}, {"state": "the path's end", "is": "a minimum", "energy_eV": -1.16, "lengths_Å": {"H79–C74": 1.09, "As78–H79": 3.29, "Ga8–C74": 3.26, "As78–Ga7": 2.45}, "bonded_neighbours_Å": {"Ga7": "As78 2.45, Sb6 2.65, Sb19 2.66, Sb4 2.73", "Ga8": "Sb5 2.59, Sb20 2.60, Sb4 2.64", "C74": "H75 1.09, H76 1.09, H77 1.09, H79 1.09", "As78": "H81 1.52, H80 1.53, Ga7 2.45", "H79": "C74 1.09"}, "bader_charges_e": {"Ga7": 0.45, "Ga8": 0.38, "C74": -0.02, "As78": 0.27, "H79": -0.01}, "gap_eV": {"r²SCAN+rVV10": 1.38, "HSE06-D3(BJ)": 1.74}, "dipole_e_Å": 0.06}, {"state": "the surface after the step", "is": "a minimum", "lengths_Å": {"As78–Ga7": 2.45}, "stiff_vibrations_per_cm": [1928, 2139, 2166], "bonded_neighbours_Å": {"Ga7": "As78 2.45, Sb6 2.64, Sb19 2.66, Sb4 2.74", "Ga8": "Sb5 2.59, Sb20 2.60, Sb4 2.64", "As78": "H81 1.52, H80 1.52, Ga7 2.45"}, "bader_charges_e": {"Ga7": 0.45, "Ga8": 0.34, "As78": 0.28}, "gap_eV": {"r²SCAN+rVV10": 1.36, "HSE06-D3(BJ)": 1.71}, "band_edges_from_the_vacuum_eV": {"r²SCAN+rVV10": {"highest_filled": -5.09, "lowest_empty": -3.73}, "HSE06-D3(BJ)": {"highest_filled": -5.24, "lowest_empty": -3.53}}, "dipole_e_Å": -0.01}, {"state": "the leaving gas", "is": "a molecule of CH₄", "lengths_Å": {"H79–C74": 1.09}, "bonded_neighbours_Å": {"C74": "H77 1.09, H75 1.09, H76 1.09, H79 1.09", "H79": "C74 1.09"}, "bader_charges_e": {"C74": 0.02, "H79": -0.01}, "homo_lumo_gap_eV": {"r²SCAN+rVV10": 9.74, "HSE06-D3(BJ)": 10.18}}]}, "structures": {"about": "Positions in Å of the reacting groups and the atoms that hold them, with the vacuum along +z. The slab is periodic in its plane, so two bonded atoms may be printed a cell apart. The minima and saddles are r²SCAN+rVV10's.", "the path's start": "Sb4 2.24 4.59 15.86; Sb5 6.47 4.23 16.30; Sb6 -2.18 4.24 16.30; Ga7 -0.13 5.79 15.73; Ga8 4.54 6.04 16.14; Sb19 0.00 7.58 13.83; Sb20 4.34 7.49 13.92; C74 4.37 7.12 17.79; H75 3.66 7.94 17.66; H76 4.05 6.49 18.62; H77 5.34 7.55 18.04; As78 0.10 7.12 17.96; H79 1.39 7.76 18.39; H80 -0.14 6.25 19.16; H81 -0.85 8.24 18.30", "the saddle": "Sb4 2.14 4.47 15.74; Sb5 6.42 4.29 16.33; Sb6 -2.17 4.30 16.35; Ga7 -0.14 5.91 15.90; Ga8 4.37 5.94 15.99; Sb19 0.00 7.55 13.85; Sb20 4.31 7.54 13.89; C74 4.34 7.21 17.74; H75 4.04 8.26 17.85; H76 4.33 6.71 18.71; H77 5.40 7.31 17.45; As78 1.12 6.99 17.76; H79 2.92 7.02 17.49; H80 0.99 5.96 18.86; H81 0.57 8.17 18.52", "the path's end": "Sb4 2.09 4.62 15.86; Sb5 6.52 4.24 16.31; Sb6 -2.15 4.24 16.31; Ga7 -0.23 6.05 16.12; Ga8 4.49 5.66 15.54; Sb19 -0.02 7.50 13.91; Sb20 4.32 7.60 13.82; C74 4.11 7.28 18.35; H75 3.91 7.88 19.23; H76 4.21 6.23 18.64; H77 5.04 7.62 17.89; As78 0.03 7.40 18.15; H79 3.28 7.40 17.65; H80 0.31 6.13 18.96; H81 -1.46 7.29 18.44"}, "run_times": ["relaxations with the learned potential PET-MAD and D3(BJ) (77 atoms): 32 s on 8 vCPUs (AMD EPYC).", "search for the step's paths with the learned potential PET-MAD and D3(BJ), 2 runs (81 atoms): 1,179 to 2,356 s each on 16 vCPUs (AMD EPYC).", "r²SCAN+rVV10 relaxation in our DFT code, with the learned potential PET-MAD choosing the steps, 17 runs (76 to 81 atoms): 50 to 279 s each on 16 vCPUs (AMD EPYC, Intel Xeon).", "r²SCAN+rVV10 single point in our DFT code, with a search for lower electronic states, 23 runs (76 to 81 atoms): 108 to 389 s each on 16 vCPUs (AMD EPYC, AMD EPYC 9755, Intel Xeon, Intel Xeon Platinum 8488C).", "r²SCAN+rVV10 relaxation of a molecule in our DFT code, with the learned potential PET-MAD choosing the steps, 3 runs (4 to 5 atoms): 14 to 21 s each on 8 vCPUs (AMD EPYC, Intel Xeon).", "r²SCAN+rVV10 single point of a molecule in our DFT code, with a search for lower electronic states, 3 runs (4 to 5 atoms): 15 to 28 s each on 8 vCPUs (AMD EPYC, Intel Xeon).", "r²SCAN+rVV10 search for saddles and their ends in our DFT code, with the learned potential PET-MAD choosing the steps, 2 runs (81 atoms): 1,711 to 3,139 s each on 16 vCPUs (Intel Xeon).", "rev-vdW-DF2 single point of a molecule in our DFT code, with a search for lower electronic states, 3 runs (4 to 5 atoms): 11 to 28 s each on 8 vCPUs (AMD EPYC, Intel Xeon).", "RPBE single point of a molecule in our DFT code, with a search for lower electronic states, 3 runs (4 to 5 atoms): 7 to 13 s each on 8 vCPUs (AMD EPYC, Intel Xeon).", "HSE06-D3(BJ) single point of a molecule in our DFT code, with a search for lower electronic states, 3 runs (4 to 5 atoms): 12 to 21 s each on 8 vCPUs (AMD EPYC, Intel Xeon).", "rev-vdW-DF2 single point in our DFT code, with a search for lower electronic states, 2 runs (77 atoms): 145 to 177 s each on 16 vCPUs (AMD EPYC, AMD EPYC 9755).", "RPBE single point in our DFT code, with a search for lower electronic states, 2 runs (77 atoms): 186 to 215 s each on 16 vCPUs (Intel Xeon).", "HSE06-D3(BJ) single point in our DFT code, with a search for lower electronic states (77 atoms): 2,090 s on 16 vCPUs (Intel Xeon).", "rev-vdW-DF2 single points on 4 structures in our DFT code, with a search for lower electronic states, 2 runs (81 atoms): 346 to 402 s each on 16 vCPUs (AMD EPYC).", "RPBE single points on 4 structures in our DFT code, with a search for lower electronic states, 2 runs (81 atoms): 555 to 747 s each on 16 vCPUs (Intel Xeon, Intel Xeon Platinum 8488C).", "HSE06-D3(BJ) single points on 4 structures in our DFT code, with a search for lower electronic states, 2 runs (81 atoms): 99 to 103 s each on one H100.", "r²SCAN+rVV10 force constants by finite differences in our DFT code, 10 runs (76 to 81 atoms): 819 to 3,749 s each on 16 vCPUs (AMD EPYC, Intel Xeon).", "r²SCAN+rVV10 force constants by finite differences in our DFT code, 3 runs (4 to 5 atoms): 38 to 164 s each on 8 vCPUs (AMD EPYC, Intel Xeon).", "ωB97M-V single point of a molecule in our DFT code, with a search for lower electronic states, 2 runs (4 to 5 atoms): 36 to 70 s each on 8 vCPUs (AMD EPYC, Intel Xeon).", "HSE06-D3(BJ) single point in our DFT code, with a search for lower electronic states (77 atoms): 24 s on one H100.", "ωB97M-V single point in our DFT code, with a search for lower electronic states (77 atoms): 72 s on one H100.", "ωB97M-V single points on 4 structures in our DFT code, with a search for lower electronic states (81 atoms): 301 s on one H100.", "search for the lowest product with the learned potential PET-MAD and D3(BJ) (81 atoms): 128 s on 16 vCPUs (Intel Xeon)."]}